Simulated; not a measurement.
{"formula": "Zn2TiO4", "space_group": "Fd-3m", "property": "large polarons", "method": {"name": "r²SCAN, by Fröhlich's model and Feynman's solution of it, from the band masses, the Born charges and the vibrations at Γ", "program": "dft", "known_error": "In our tests on six simple semiconductors and halides, the electrons' coupling lay within 20% of the value that follows from measurements in five (listed by Devreese, arXiv:cond-mat/0004497) and was half of it in CuCl (whose measured phonon we took from memory), and holes, edges of d or f bands and compounds of Pb, Bi or Po weren't tested."}, "notes": ["Masses are in electron masses, at the polar phonons' energy from each band edge, and α is the Fröhlich coupling. The model leaves out short-range forces, which can trap a carrier whatever its α.", "Here k is in the reciprocal vectors of the cell that is given.", "The remaining notes are on the crystal's structure and ground state.", "In a wide-gap oxide of Ti, V, Nb, Ta, Mo or W, the gap in r²SCAN is typically 0 to 15% below the measured edge of absorption, by our tests."], "caution": "The crystal's structure or ground state is in some doubt; see the notes after the results.", "structure": {"origin_choice": 2, "cell": {"a": 8.436}, "sites": [["Zn", "16c", 0, 0, 0], ["Ti", "8b", 0.375, 0.375, 0.375], ["O", "32e", 0.2491, 0.2491, 0.2491]], "relaxed_in": "r²SCAN", "starting_structure": "a calculated one from the Open Quantum Materials Database"}, "values": {"electron_frohlich_coupling": null, "electron_polaron_binding_meV": null, "electron_polaron_mass_m_e": null, "hole_frohlich_coupling": 2.58, "hole_polaron_binding_meV": 196, "hole_polaron_mass_m_e": 3.1, "mean_longitudinal_polar_phonon_meV": 73}, "ground_state": {"method": "r²SCAN", "program": "dft", "energy_above_hull_meV_per_atom": 52, "magnetic_order": "none"}, "notes_on_the_results": {"notes": ["ε∞ is 4.59 and ε₀ is 14.1, and 1/ε∞ − 1/ε₀, as a mean over directions, is 0.147. The longitudinal polar modes that screen most lie between 45 and 97 meV.", "Electrons, at a point near k = (1, 0.26, 0.23): the conductivity mass is 4.9, and α uses ⟨√m⟩² = 4.4. Summed over the polar modes, α is 4.27, and with a mean phonon of 73 meV the length √(ħ/2mω) is 3.4 Å. The polaron is bound by 333 meV, and its mass is 17. With the band's anisotropy, the coupling adds to the polaron's mass, to first order, as α = 4.97 would in a round band. By direction and band, the masses run from about 2.4 to 20 or more, so one mass stands for them only roughly. So heavy a carrier, with so short a length, may really be a small polaron, which this model doesn't describe. The band is no ellipsoid, and by a rough estimate its warping could change the polaron's mass by over a fifth. None of these numbers for the electrons counts as a value, since in some directions their band turns back short of the energy at which its mass is fitted, so that the fitted masses jump from one direction to the next, and since in r²SCAN another valley, or a flat stretch of the band, lies within 0.05 eV of their edge, and the model leaves that out.", "Holes, at Γ: the conductivity mass is 1.9, and α uses ⟨√m⟩² = 1.6, over 3 bands. Summed over the polar modes, α is 2.58, and with a mean phonon of 73 meV the length √(ħ/2mω) is 5.7 Å. The polaron is bound by 196 meV, and its mass is 3.1. The bands' mixing, which is left out, would make the polaron heavier. So heavy a carrier, with so short a length, may really be a small polaron, which this model doesn't describe.", "Each band within 0.12 eV of an edge is calculated out to 0.4 Å⁻¹ from it, and interpolated smoothly between the calculated directions. The conductivity mass is from the carriers' mean squared speed in those bands, by Boltzmann's weights. Their kT is set to two fifths of the phonons' energy, so that a parabolic band's current would be carried at that energy.", "For the coupling and the range of masses, a band is taken as a parabola in each direction, which understates α and the polaron's mass where it flattens further out. Where it doesn't reach the phonons' energy, the parabola is fitted where it comes nearest to that, and is rough. In the coupling, a split-off band counts by its Boltzmann factor at 300 K, or is left out if it's over 0.04 eV away and flat in some direction. A polaron's mass is the conductivity mass times the factor that Feynman's whole solution gives for the ellipsoid that best fits its band.", "The remaining notes are on the crystal's structure and ground state.", "Another structure of this formula, a measured one (COD 1544334) in space group P4_322, lies 39 meV per atom below the crystal."]}, "run_times": {"this_property": ["r²SCAN DFPT Γ-point phonons, permittivity and Born charges with their ground state (14 atoms, 4×4×4 k-mesh, further k-points of its own for the field's response): 32 s on 16 vCPUs (Intel Xeon).", "r²SCAN single point with band energies (14 atoms, 4×4×4 k-mesh, bands at 204 k-points): 6 s on 16 vCPUs (Intel Xeon).", "r²SCAN single point with band energies, 3 runs (14 atoms, 4×4×4 k-mesh): from 8 s (bands at 1 k-point) to 14 s (bands at 49 k-points) on 4 vCPUs (Intel Xeon), summing to 35 s.", "Together these used 12 vCPU-minutes."]}}